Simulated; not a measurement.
{"formula": "Sr3BO5", "space_group": "I4/mcm", "property": "magnetic moments under pressure", "method": {"name": "r²SCAN, from cells of slightly less and more volume with the shape and atoms relaxed, at 0 K", "program": "dft", "known_error": "In our tests of r²SCAN on three strongly magnetic metals, the net moment's fall with pressure was within 12% of the measured one in two of them, but three times too small in YFe₂, and in 29 crystals whose d ln m/d ln V was 1 or more, another meta-GGA found no magnetic order in half, and typically differed by a factor of two in the rest."}, "notes": ["The remaining notes are on the crystal's structure and ground state.", "r²SCAN can give a metal moments that are too large, or that the real one lacks, and can choose the wrong order."], "caution": "Some of these results are doubtful; see the notes after them.", "values": {"log_moment_slope_with_log_volume": 0.17, "hydrostatic_bulk_modulus_GPa": 99.2}, "structure": {"cell": {"a": 6.781, "c": 10.299}, "sites": [["Sr", "4a", 0, 0, 0.25], ["Sr", "8h", 0.1806, 0.6806, 0], ["B", "4b", 0, 0.5, 0.25], ["O", "4c", 0, 0, 0], ["O", "16l", 0.1223, 0.6223, 0.3378]], "relaxed_in": "r²SCAN", "starting_structure": "a calculated one from the Alexandria database"}, "ground_state": {"method": "r²SCAN", "program": "dft", "energy_above_hull_meV_per_atom": 97, "magnetic_order": "ferromagnetic", "kind_of_order_is_decided_in_this_method": false}, "notes_on_the_results": {"notes": ["With 2% less and more volume (steps of 0.02 in ln V), and the shape and atoms relaxed, in the same magnetic order, the pressure changes by +2.06 and −1.90 GPa, which is a bulk modulus of 99.2 GPa. Each 1% of volume changes a by 0.38% and c by 0.25%.", "The integral of the spin density's size, which is 0.13 μB per atom, changes by −0.34% when squeezed and by +0.34% when stretched, so d ln m/d ln V is 0.17. The net moment doesn't change.", "Its elastic constants didn't settle whether the structure is mechanically stable, and these results are for it with its symmetry kept.", "The remaining notes are on the crystal's structure and ground state.", "The magnetic order is undecided, since the lowest states are too close to rank with confidence.", "The crystal's carriers and moments are those of holes in its anions' p bands. A functional without exact exchange spreads such holes too far, and so can a hybrid on the same symmetric structure. A real crystal would probably trap them, on single anions or in bonds between two, and not be a magnetic metal."]}, "run_times": {"this_property": ["r²SCAN relaxation in a fixed cell, 5 runs (18 atoms, 432 k-points, spin-polarised): from 15 s to 36 s (both of those: 1 step) on 16 vCPUs (Intel Xeon), summing to 2.2 min."]}}